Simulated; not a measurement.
{"formula": "AgCrS2", "space_group": "R3m", "property": "shifts of the vibrations at Γ with pressure", "method": {"name": "harmonic modes at Γ, from force constants by displacements in r²SCAN, in cells with 2% less and more volume, with the shape and atoms relaxed, in the same magnetic order", "program": "The DFT code, with our own scripts for the modes and their slopes", "known_error": "We haven't tested a magnet's slopes against measurement, but in 14 insulators without moments, half of 62 measured slopes, all under 10 cm⁻¹ per GPa, were met within 0.4."}, "notes": ["A Grüneisen parameter is −d ln ν/d ln V, and a slope is that times the frequency over the bulk modulus, both at zero pressure and 0 K.", "Under 50 cm⁻¹ neither a Grüneisen parameter nor a slope counts as a value, since a small error in the forces can change them much.", "In our tests, two codes' Grüneisen parameters differed by up to 0.15 for lines above 170 cm⁻¹, and mostly by up to 0.4 for those from 90 to 150, and none under 90 was compared. For a line near 90 cm⁻¹ that pressure softens fast, they were −5.9 and −4.4.", "Polar modes are taken at their transverse frequencies.", "Wavevectors q are in the reciprocal axes of the conventional cell.", "The remaining notes are on the crystal's structure and ground state.", "A real form can lie above another if it is made at high pressure or temperature. DFT can also misrank two forms, as r²SCAN puts rutile above anatase, and hcp Co above bcc.", "r²SCAN can choose the wrong magnetic order, or give one to a crystal that really has none."], "caution": "Some of these results are doubtful; see the notes after them.", "values": {"highest_mode_slope_cm-1_per_GPa": 5.7, "highest_mode_gruneisen_parameter": 1.22, "least_gruneisen_parameter_of_modes_from_50_cm-1": 1.18, "modes": [{"frequency_cm-1": 32, "symmetry": "E", "allowed_in": "Raman and infrared", "gruneisen_parameter": null, "slope_cm-1_per_GPa": null, "kinetic_energy_and_motion": "Ag 52%, S 25%, Cr 24%"}, {"frequency_cm-1": 185, "symmetry": "A1", "allowed_in": "Raman and infrared", "gruneisen_parameter": 2.09, "slope_cm-1_per_GPa": 4.6, "kinetic_energy_and_motion": "Ag 50%, Cr 28%, S 22%; stretches Ag–S"}, {"frequency_cm-1": 245, "symmetry": "E", "allowed_in": "Raman and infrared", "gruneisen_parameter": 1.26, "slope_cm-1_per_GPa": 3.7, "kinetic_energy_and_motion": "S 97%"}, {"frequency_cm-1": 314, "symmetry": "A1", "allowed_in": "Raman and infrared", "gruneisen_parameter": 1.18, "slope_cm-1_per_GPa": 4.5, "kinetic_energy_and_motion": "S 76%, Cr 23%; stretches Cr–S and Ag–S"}, {"frequency_cm-1": 316, "symmetry": "E", "allowed_in": "Raman and infrared", "gruneisen_parameter": 1.23, "slope_cm-1_per_GPa": 4.7, "kinetic_energy_and_motion": "Cr 50%, S 50%; stretches Cr–S"}, {"frequency_cm-1": 385, "symmetry": "A1", "allowed_in": "Raman and infrared", "gruneisen_parameter": 1.22, "slope_cm-1_per_GPa": 5.7, "kinetic_energy_and_motion": "S 73%, Cr 25%; stretches Cr–S and Ag–S"}], "bulk_modulus_GPa": 83, "percent_change_of_axes_for_1_percent_of_volume": {"a": 0.4, "c": 0.2}}, "structure": {"cell": {"a": 3.529, "c": 20.387}, "sites": [["Ag", "3a", 0, 0, 0], ["Cr", "3a", 0, 0, 0.1537], ["S", "3a", 0, 0, 0.4206], ["S", "3a", 0, 0, 0.8816]], "relaxed_in": "r²SCAN", "starting_structure": "a measured one from the Crystallography Open Database"}, "ground_state": {"method": "r²SCAN", "program": "dft", "energy_above_hull_meV_per_atom": 13, "magnetic_order": "antiferromagnetic"}, "notes_on_the_results": {"notes": ["Its harmonic spectrum, by frozen waves, has a mode of 13i cm⁻¹ at q = (1/4, 1/4, 3/2), so the crystal may distort at 0 K, and all of this is for the undistorted structure.", "The remaining notes are on the crystal's structure and ground state.", "The crystal lies 13 meV per atom above another structure of this formula, one built by analogy with a form of AuCrS₂, in space group R-3m.", "Without a U, the gap in r²SCAN of a compound with moments on an open d shell can be several times too narrow."]}, "run_times": {"this_property": ["r²SCAN relaxation in a fixed cell, 5 runs (8 atoms, 289 k-points, spin-polarised): from 5 s (1 step) to 10 s (4 steps) on 16 vCPUs (AMD EPYC), summing to 40 s.", "r²SCAN finite-difference Γ-point phonons with their ground state, 3 runs (8 atoms, 121 k-points, spin-polarised): 41 to 44 s each on 16 vCPUs (AMD EPYC), summing to 2.1 min.", "Together these used 45 vCPU-minutes."]}}